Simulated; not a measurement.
{"formula": "Na2[B(OH)4]Cl", "space_group": "P4/nmm", "property": "Seebeck coefficient against doping and temperature", "of": {"carriers": "electrons"}, "method": {"name": "Boltzmann equation at a constant relaxation time, on HSE06's bands with spin–orbit coupling, as our own script fitted them to its levels and r²SCAN's", "program": "The DFT code and BoltzTraP2 26.3.1", "known_error": "In our only tests with gaps over 1 eV in r²SCAN, on three oxides and TiCoSb, whose gaps reach 2.2 eV, it fell short of all 14 measured coefficients, typically by a third."}, "notes": ["BoltzTraP2 interpolated the bands from 72 k-points that symmetry leaves distinct, and misses further points near the edges by about 1 meV.", "Each mass is that of one parabolic band with as many electrons and the same conductivity or Seebeck coefficient.", "The values without an axis are for grains of all orientations side by side.", "While one sign of carrier conducts, the coefficient depends on how the relaxation time changes with energy, and not on its length. The second set of values has scattering in proportion to the density of states, which in doped crystals missed measurements by more, nearly always falling short, and sometimes had the wrong sign.", "The highest power factor is sought among the dopings of 10¹⁷ to 10²¹ per cm³ that give the coefficient the carriers' own sign, and leave the Fermi level within 0.5 eV of the gap.", "Doping only moves the Fermi level in the static crystal's bands, which is crude at 10²¹ per cm³. Phonon drag and polarons are left out, and whether the crystal can be so doped or so heated isn't calculated.", "The remaining notes are on the crystal's structure and ground state.", "The gap in r²SCAN is typically 20 to 30% too narrow, by our tests."], "caution": "Some of these results are doubtful; see the notes after them.", "structure": {"origin_choice": 2, "cell": {"a": 7.222, "c": 4.799}, "sites": [["Na", "4d", 0, 0, 0], ["H", "8i", 0.25, 0.0195, 0.4348], ["B", "2b", 0.75, 0.25, 0.5], ["O", "8i", 0.25, 0.5871, 0.3125], ["Cl", "2c", 0.25, 0.25, 0.7627]], "relaxed_in": "r²SCAN", "starting_structure": "a measured one from the Crystallography Open Database"}, "values": {"net_doping_per_cm3": [1e+18, 1e+19, 1e+20, 1e+21], "seebeck_coefficient_microvolt_per_K": {"300 K": [-402, -211, -67, null], "600 K": [-492, -296, -123, null], "900 K": [-545, -348, -165, null]}, "seebeck_coefficient_with_scattering_by_density_of_states_microvolt_per_K": {"300 K": [-353, -169, -44, null], "600 K": [-444, -250, -87, null], "900 K": [-496, -300, -122, null]}, "seebeck_coefficient_by_axis_microvolt_per_K": {"a": {"300 K": [-402, -211, -68, null], "600 K": [-492, -296, -122, null], "900 K": [-545, -348, -164, null]}, "c": {"300 K": [-402, -212, -67, null], "600 K": [-492, -297, -123, null], "900 K": [-546, -349, -165, null]}}, "conductivity_over_relaxation_time_1e18_per_ohm_m_s": {"300 K": [0.057, 0.56, 5.4, null], "600 K": [0.055, 0.55, 5.3, null], "900 K": [0.054, 0.54, 5.2, null]}, "conductivity_over_relaxation_time_by_axis_1e18_per_ohm_m_s": {"a": {"300 K": [0.056, 0.56, 5.4, null], "600 K": [0.055, 0.55, 5.3, null], "900 K": [0.053, 0.53, 5.2, null]}, "c": {"300 K": [0.057, 0.57, 5.5, null], "600 K": [0.056, 0.56, 5.5, null], "900 K": [0.055, 0.55, 5.4, null]}}, "fermi_level_above_the_conduction_band_bottom_eV": {"300 K": [-0.06, 0.01, 0.15, null], "600 K": [-0.17, -0.04, 0.14, null], "900 K": [-0.3, -0.11, 0.11, null]}, "conductivity_mass_in_electron_masses": {"300 K": [0.5, 0.5, 0.52, null], "600 K": [0.51, 0.51, 0.53, null], "900 K": [0.52, 0.53, 0.54, null]}, "seebeck_mass_in_electron_masses": {"300 K": [0.49, 0.49, 0.5, null], "600 K": [0.49, 0.49, 0.5, null], "900 K": [0.5, 0.5, 0.5, null]}, "highest_power_factor_over_relaxation_time_1e10_W_per_m_K2_s": {"300 K": 2.9, "600 K": 8.1, "900 K": 15}, "doping_at_that_power_factor_per_cm3": {"300 K": 3e+19, "600 K": 8e+19, "900 K": 2e+20}, "seebeck_coefficient_at_that_power_factor_microvolt_per_K": {"300 K": -129, "600 K": -135, "900 K": -136}, "gap_of_these_bands_eV": 6.69}, "ground_state": {"method": "r²SCAN", "program": "dft", "energy_above_hull_meV_per_atom": 0, "magnetic_order": "none"}, "notes_on_the_results": {"notes": ["The bands are r²SCAN's, corrected by a fit to HSE06's own levels at 38 k-points. Near the edges the fit misses a point that is left out of it by about 2 meV, on average.", "The bands have a gap of 6.69 eV, against a gap of 5.53 eV in r²SCAN with spin–orbit coupling.", "Within 0.3 eV of their bottom, the conduction bands have minima at Γ (one valley).", "A null Seebeck coefficient at one doping is where the Fermi level would lie over 0.5 eV beyond the gap, which wasn't calculated."]}, "run_times": {"this_property": ["r²SCAN+SOC single point with band energies, 4 runs (24 atoms, 48 k-points): from 10 s (bands at 26 k-points) to 20 s (bands at 53 k-points) on 16 vCPUs (AMD EPYC), summing to 50 s.", "Gaussian-process model of a hybrid's correction to the bands, 3 runs: 1 s each on 4 vCPUs (AMD EPYC), summing to 3 s.", "HSE06+SOC single point with band energies, 2 runs (24 atoms, 16 k-points, light settings): 79 s (bands at 13 k-points) and 1.8 min (bands at 18 k-points) on 16 vCPUs (AMD EPYC).", "BoltzTraP2, band interpolation and Boltzmann transport (24 atoms, 12 bands, 72 irreducible k-points): 5 s on 4 vCPUs (AMD EPYC).", "BoltzTraP2, band interpolation and search for valleys (24 atoms, 12 bands, 72 irreducible k-points): 2 s on 4 vCPUs (AMD EPYC).", "Together these used 63 vCPU-minutes."]}}